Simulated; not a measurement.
{"material": "Hf0.5Zr0.5O2 with Al on 6.25% of the cation sites and W on 3.12% of the cation sites, stress-free", "series": ["Fluorite oxides with 2 Al on cation sites and 1 W on cation sites, in a cell of 32 formula units, stress-free: the host changes", "Hf0.5Zr0.5O2 with 2 X on cation sites and 1 W on cation sites, in a cell of 32 formula units, stress-free: the element X changes", "Hf0.5Zr0.5O2 with 2n Al on cation sites and n W on cation sites, in a cell of 32 formula units, stress-free: the number n changes"], "method": "Plane-wave PAW DFT in our DFT code, with static nuclei, in a neutral periodic cell of 32 formula units, Zr15Hf14Al2WO64. Structures were searched with the learned potential PET-MAD, which also proposed the steps, and relaxed on r²SCAN+rVV10's forces at the k-point (¼, ¼, ¼). Values in r²SCAN, PBEsol and LDA are each relaxed again in that functional, on its own lattice, and HSE06's are single points on the r²SCAN+rVV10 structures. Energies, gaps and charges are taken on four k-points that include Γ, after a search for lower electronic states, which also tries spin in the main method, and in the others if the gap is narrow. A gap is between the last filled and the first empty level there, a defect's included. The smooth cutoff is centred at 570 eV, or 510 eV in HSE06. The cell's edges are free and its angles held, but for the monoclinic phase's own. The polar phase's long axis is a, its polar and spacer layers alternate along b, and its polar axis is c. Space groups are those of the pure oxides. Each phase was tested for a plateau by relaxing its atoms further, towards 0.001 eV/Å, and then its cell if they moved, and any fall of over 0.5 meV per formula unit was kept. The cations are in one fixed quasi-random arrangement. Coordinations are Hoppe's effective ones, with their weighted bond lengths. The search for the tetragonal phase leans against forms in which Hf and Zr lose their eighth bond, and of two searches for a sevenfold phase, one that keeps it whole is preferred to one that half collapses. Two cells' levels are lined up by the mean electrostatic potential at their O atoms. There is no vibrational, surface or interface energy.", "known_errors": ["The checks against measurements give mean differences, for r²SCAN+rVV10 unless another method is named. Our marks were set beforehand. A value's is in brackets, and changes between compositions or stresses have to be within 50% of their size, with 80% going the right way.", "The polar phase's lattice constants, against measured ones of HfO2 with Ce, Y or Zr and of ZrO2: 0.6% off on 16 values (mark 1%). This met our marks.", "The HSE06 gap, against a film of Hf0.5Zr0.5O2: 6% too high on 1 value (mark 10%). This met our marks.", "The tetragonal phase's energy over the monoclinic's at 0 K, against the heats of that change in hot HfO2 and ZrO2: 28% too high on 2 values (mark 30%); the change is 98% off. This missed our marks.", "Whether the dopants with which one lab found a high remanent polarisation (Y, La, Sr, Ba, Nd, Sm and Er) favour polar over monoclinic HfO2, at 6.25%, more than those with a low one (Al, Ga, In, Mg, Co and Ni): 42 of 42 pairs go the right way. This met our marks. The order within either group wasn't tested.", "Which way HfO2's phases move with more Y, Sr, Ba, Mg or Ce, against experiment: 5 of 6 go the right way. This met our marks. The wrong one is Mg's.", "Other dopants weren't checked, nor the effects of vacancies or strain.", "VASP's r²SCAN+rVV10 differs by 6% on 23 energies (of 36 meV per formula unit on average).", "In undoped crystals, on 33 energies (of 47 meV per formula unit on average), the differences from the RPA are 6% for r²SCAN+rVV10, 33% for r²SCAN, 13% for PBEsol, 35% for LDA and 50% for HSE06.", "A doped cell's stress-free phases are searched twice, the second time harder. So a lower form may remain.", "Another quasi-random arrangement of the dopants changed 84 energies between phases by 24% on average, and 28 meV per formula unit at most."], "doubts": ["Some of these results are doubtful; see the notes after them."], "energy_over_the_polar_phase_meV_per_formula_unit": {"monoclinic (P2₁/c)": {"r²SCAN+rVV10": -32.7, "r²SCAN": -47.1, "PBEsol": -49.8, "LDA": -38.2, "HSE06": -61.0, "methods_agree_on_the_sign": "yes"}, "antipolar orthorhombic (Pbca)": {"r²SCAN+rVV10": 1.0, "r²SCAN": 9.3, "PBEsol": 1.7, "LDA": -2.5, "HSE06": 10.6, "methods_agree_on_the_sign": "no"}, "tetragonal (P4₂/nmc)": {"r²SCAN+rVV10": 4.3, "r²SCAN": 2.7, "PBEsol": 8.1, "LDA": 6.8, "HSE06": -2.0, "methods_agree_on_the_sign": "too close to tell"}}, "lowest_of_these": {"r²SCAN+rVV10": "monoclinic", "r²SCAN": "monoclinic", "PBEsol": "monoclinic", "LDA": "monoclinic", "HSE06": "monoclinic"}, "r²SCAN+rVV10_over_the_polar_phase_in_two_other_quasi_random_arrangements_searched_once_meV_per_formula_unit": [{"monoclinic": -44.6, "antipolar": -7.4, "Pbcn": 34.5}, {"monoclinic": -27.1, "antipolar": 19.4, "tetragonal": 8.4, "Pbcn": 45.4}], "changes": {"from": "Hf0.5Zr0.5O2, stress-free", "the monoclinic (P2₁/c) phase's energy over the polar phase's, in meV per formula unit": {"r²SCAN+rVV10": 6.2, "r²SCAN": 8.6, "PBEsol": 6.6, "LDA": 6.0, "HSE06": 4.6, "methods_agree_on_the_sign": "yes"}, "the antipolar orthorhombic (Pbca) phase's energy over the polar phase's, in meV per formula unit": {"r²SCAN+rVV10": 17.8, "r²SCAN": 22.3, "PBEsol": 15.7, "LDA": 13.4, "HSE06": 21.1, "methods_agree_on_the_sign": "yes"}, "the tetragonal (P4₂/nmc) phase's energy over the polar phase's, in meV per formula unit": {"r²SCAN+rVV10": -49.6, "r²SCAN": -53.7, "PBEsol": -42.4, "LDA": -32.4, "HSE06": -56.2, "methods_agree_on_the_sign": "yes"}, "the polar phase's gap, in eV": {"r²SCAN+rVV10": -1.62, "r²SCAN": -1.55, "PBEsol": -1.42, "LDA": -1.46, "HSE06": -1.7, "methods_agree_on_the_sign": "yes"}, "the polar phase's last filled and first empty levels, in eV": {"HSE06": [0.11, -1.59]}}, "phases": {"polar orthorhombic (Pca2₁)": {"search": "PET-MAD relaxed 51 starts, of which 51 kept this phase, and r²SCAN+rVV10 refined 2.", "r²SCAN+rVV10": {"a_b_c_A": [5.258, 5.004, 5.043], "volume_per_cation_site_A3": 33.17, "by_element": {"Al": {"coordination": 5.7, "bond_A": 1.962, "bader_charge_e": 2.6}, "Hf": {"coordination": 6.6, "bond_A": 2.123, "bader_charge_e": 2.73}, "Zr": {"coordination": 6.6, "bond_A": 2.138, "bader_charge_e": 2.69}, "W": {"coordination": 5.7, "bond_A": 1.936, "bader_charge_e": 3.14}, "O": {"coordination": 3.3, "bond_A": 2.109, "bader_charge_e": -1.36}}, "mean_anion_shifts_from_fluorite_A": {"tetragonal_along_a": 0.377, "polar_along_c": 0.253, "antipolar_along_c": 0.278}, "rms_shift_from_the_pure_phase_A": 0.12}, "r²SCAN": {"a_b_c_A": [5.303, 5.018, 5.064]}, "PBEsol": {"a_b_c_A": [5.248, 5.001, 5.037]}, "LDA": {"a_b_c_A": [5.196, 4.963, 4.994]}, "gap_eV": {"r²SCAN+rVV10": 2.96, "r²SCAN": 3.03, "PBEsol": 2.61, "LDA": 2.59, "HSE06": 4.02}}, "monoclinic (P2₁/c)": {"search": "PET-MAD relaxed 51 starts, of which 51 kept this phase, and r²SCAN+rVV10 refined 2.", "r²SCAN+rVV10": {"a_b_c_A": [5.301, 5.091, 5.147], "angles_deg": [90.0, 90.0, 98.9], "volume_per_cation_site_A3": 34.3, "by_element": {"Al": {"coordination": 5.3, "bond_A": 1.94, "bader_charge_e": 2.6}, "Hf": {"coordination": 6.6, "bond_A": 2.124, "bader_charge_e": 2.72}, "Zr": {"coordination": 6.5, "bond_A": 2.128, "bader_charge_e": 2.68}, "W": {"coordination": 6.0, "bond_A": 1.95, "bader_charge_e": 3.13}, "O": {"coordination": 3.3, "bond_A": 2.108, "bader_charge_e": -1.35}}}, "r²SCAN": {"a_b_c_A": [5.329, 5.11, 5.146], "angles_deg": [90.0, 90.0, 99.0]}, "PBEsol": {"a_b_c_A": [5.291, 5.088, 5.145], "angles_deg": [90.0, 90.0, 99.2]}, "LDA": {"a_b_c_A": [5.232, 5.043, 5.115], "angles_deg": [90.0, 90.0, 99.2]}, "gap_eV": {"r²SCAN+rVV10": 2.83, "r²SCAN": 2.88, "PBEsol": 2.47, "LDA": 2.43, "HSE06": 3.87}, "last_filled_and_first_empty_levels'_shifts_from_the_polar_phase_eV": {"HSE06": [0.06, -0.1]}}, "antipolar orthorhombic (Pbca)": {"search": "PET-MAD relaxed 51 starts, of which 51 kept this phase, and r²SCAN+rVV10 refined 2.", "r²SCAN+rVV10": {"a_b_c_A": [5.209, 4.983, 5.047], "volume_per_cation_site_A3": 32.75, "by_element": {"Al": {"coordination": 5.5, "bond_A": 1.968, "bader_charge_e": 2.6}, "Hf": {"coordination": 6.8, "bond_A": 2.132, "bader_charge_e": 2.73}, "Zr": {"coordination": 6.8, "bond_A": 2.144, "bader_charge_e": 2.69}, "W": {"coordination": 6.4, "bond_A": 1.968, "bader_charge_e": 3.13}, "O": {"coordination": 3.3, "bond_A": 2.116, "bader_charge_e": -1.36}}}, "r²SCAN": {"a_b_c_A": [5.219, 4.996, 5.062]}, "PBEsol": {"a_b_c_A": [5.204, 4.978, 5.04]}, "LDA": {"a_b_c_A": [5.164, 4.94, 4.997]}, "gap_eV": {"r²SCAN+rVV10": 3.01, "r²SCAN": 3.01, "PBEsol": 2.65, "LDA": 2.64, "HSE06": 4.08}, "last_filled_and_first_empty_levels'_shifts_from_the_polar_phase_eV": {"HSE06": [-0.1, -0.04]}}, "tetragonal (P4₂/nmc)": {"search": "PET-MAD relaxed 51 starts, of which 51 kept this phase, and r²SCAN+rVV10 refined 10.", "r²SCAN+rVV10": {"a_b_c_A": [5.233, 5.049, 5.052], "volume_per_cation_site_A3": 33.37, "by_element": {"Al": {"coordination": 4.0, "bond_A": 1.807, "bader_charge_e": 2.59}, "Hf": {"coordination": 6.4, "bond_A": 2.124, "bader_charge_e": 2.74}, "Zr": {"coordination": 6.4, "bond_A": 2.133, "bader_charge_e": 2.69}, "W": {"coordination": 5.3, "bond_A": 1.89, "bader_charge_e": 3.15}, "O": {"coordination": 3.0, "bond_A": 2.089, "bader_charge_e": -1.36}}, "rms_shift_from_the_pure_phase_A": 0.27, "share_of_Hf_and_Zr_with_eight_bonds_of_those_that_vacancies_allow": 0.52}, "r²SCAN": {"a_b_c_A": [5.264, 5.06, 5.064]}, "PBEsol": {"a_b_c_A": [5.219, 5.045, 5.047]}, "LDA": {"a_b_c_A": [5.149, 5.005, 5.01]}, "gap_eV": {"r²SCAN+rVV10": 3.39, "r²SCAN": 3.42, "PBEsol": 3.03, "LDA": 2.94, "HSE06": 4.45}, "last_filled_and_first_empty_levels'_shifts_from_the_polar_phase_eV": {"HSE06": [-0.13, 0.3]}}, "non-polar orthorhombic (Pbcn)": {"search": "PET-MAD relaxed 51 starts, of which 51 kept this phase, and r²SCAN+rVV10 refined 2.", "not_found": "In r²SCAN+rVV10 it relaxed to a structure nearer to the polar phase. It ended 0.12 Å rms from the pure polar phase, with 0 atoms over 0.7 Å from its sites, and 11% of the way to the Pbcn phase. That end lies at +0.0 meV per formula unit from the polar phase."}}, "r²SCAN+rVV10_structure_of_the_polar_phase": {"cell_A": [[10.516, 0.0, 0.0], [0.0, 10.008, 0.0], [0.0, 0.0, 10.086]], "fractional_positions": {"Al": "0.0292 0.9960 0.0133; 0.5327 0.4950 0.5149", "Hf": "0.0178 0.0128 0.4955; 0.9832 0.2359 0.7504; 0.0076 0.5085 0.5029; 0.9800 0.7479 0.2535; 0.2701 0.2473 0.5007; 0.2620 0.7413 0.5004; 0.4892 0.2499 0.2604; 0.4840 0.2432 0.7494; 0.5177 0.5094 0.9946; 0.4836 0.7373 0.2497; 0.7304 0.0108 0.7510; 0.7648 0.2395 0.9977; 0.7680 0.2415 0.4980; 0.7683 0.7487 0.0003", "Zr": "0.9835 0.2358 0.2416; 0.0126 0.5104 0.9982; 0.9841 0.7515 0.7564; 0.2369 0.0100 0.2481; 0.2298 0.0071 0.7511; 0.2598 0.2394 0.9937; 0.2345 0.5079 0.7447; 0.2702 0.7449 0.9932; 0.5103 0.0086 0.0033; 0.5146 0.0075 0.4980; 0.4860 0.7331 0.7378; 0.7353 0.0095 0.2437; 0.7281 0.5076 0.2545; 0.7373 0.5074 0.7498; 0.7606 0.7440 0.5038", "W": "0.2279 0.5104 0.2493", "O": "0.1367 0.1435 0.1249; 0.1184 0.1498 0.3749; 0.1352 0.1463 0.6248; 0.1029 0.1342 0.8802; 0.0710 0.4158 0.1852; 0.1864 0.4172 0.4151; 0.0685 0.4057 0.6721; 0.1803 0.4089 0.9264; 0.1460 0.6378 0.1327; 0.1035 0.6383 0.3730; 0.1345 0.6435 0.6235; 0.1162 0.6460 0.8780; 0.0680 0.9081 0.1746; 0.1818 0.9086 0.4240; 0.0670 0.9101 0.6710; 0.1772 0.9101 0.9321; 0.3862 0.1238 0.1287; 0.3664 0.1141 0.3764; 0.3839 0.1064 0.6247; 0.3593 0.1066 0.8754; 0.3098 0.3614 0.1886; 0.4360 0.3552 0.4356; 0.3147 0.3378 0.6811; 0.4294 0.3429 0.9292; 0.3827 0.6009 0.1202; 0.3345 0.6185 0.3508; 0.3921 0.5985 0.6011; 0.3687 0.6046 0.8658; 0.3224 0.8468 0.1692; 0.4290 0.8402 0.4258; 0.3140 0.8348 0.6787; 0.4324 0.8415 0.9216; 0.6364 0.1462 0.1255; 0.6174 0.1458 0.3746; 0.6346 0.1457 0.6249; 0.6058 0.1433 0.8764; 0.5653 0.4087 0.1726; 0.6787 0.4070 0.4331; 0.5661 0.4094 0.6790; 0.6823 0.4088 0.9272; 0.6342 0.6474 0.1256; 0.5918 0.6266 0.3791; 0.6359 0.6351 0.6215; 0.6173 0.6478 0.8736; 0.5645 0.9099 0.1817; 0.6813 0.9085 0.4249; 0.5663 0.9057 0.6734; 0.6809 0.9139 0.9321; 0.8943 0.0990 0.1067; 0.8683 0.1067 0.3670; 0.8851 0.1040 0.6181; 0.8485 0.1246 0.8588; 0.8184 0.3396 0.1777; 0.9328 0.3422 0.4239; 0.8208 0.3435 0.6715; 0.9321 0.3464 0.9262; 0.8886 0.6095 0.1280; 0.8553 0.6098 0.3788; 0.8872 0.6101 0.6287; 0.8659 0.6132 0.8784; 0.8137 0.8383 0.1822; 0.9318 0.8439 0.4293; 0.8139 0.8414 0.6831; 0.9338 0.8582 0.9341"}}, "notes_on_the_results": {"doubts": ["The cell that is listed as tetragonal is so only on average. It has distorted with the cell's own period, and only 52% of the Hf and Zr that could have eight bonds keep them. An undistorted tetragonal phase would lie higher."]}, "run_times": ["one phase's search with PET-MAD, and its r²SCAN+rVV10 relaxations in our DFT code, 20 runs (96 atoms): 158 to 894 s each on 8 vCPUs (AMD EPYC, AMD EPYC 9755, Intel Xeon, Intel Xeon 6975P-C).", "tighter r²SCAN+rVV10 relaxations of the phases in our DFT code, 13 runs (96 atoms): 62 to 100 s each on 8 vCPUs (AMD EPYC 9755).", "r²SCAN+rVV10 single points in our DFT code, with a search for lower electronic states and Bader charges (96 atoms): 1,586 s on 8 vCPUs (AMD EPYC 9755).", "the phases, bands and saddle relaxed again in r²SCAN, in our DFT code, with steps from PET-MAD (96 atoms): 2,756 s on 8 vCPUs (AMD EPYC 9755).", "tighter r²SCAN relaxations of the phases in our DFT code (96 atoms): 307 s on 8 vCPUs (AMD EPYC 9755).", "r²SCAN single points in our DFT code, with a search for lower electronic states (96 atoms): 935 s on 8 vCPUs (AMD EPYC 9755).", "the phases, bands and saddle relaxed again in PBEsol, in our DFT code, with steps from PET-MAD (96 atoms): 1,710 s on 8 vCPUs (AMD EPYC 9755).", "tighter PBEsol relaxations of the phases in our DFT code (96 atoms): 195 s on 8 vCPUs (AMD EPYC 9755).", "PBEsol single points in our DFT code, with a search for lower electronic states (96 atoms): 173 s on 8 vCPUs (AMD EPYC 9755).", "the phases, bands and saddle relaxed again in LDA, in our DFT code, with steps from PET-MAD (96 atoms): 1,980 s on 8 vCPUs (AMD EPYC 9755).", "tighter LDA relaxations of the phases in our DFT code (96 atoms): 152 s on 8 vCPUs (AMD EPYC 9755).", "LDA single points in our DFT code, with a search for lower electronic states (96 atoms): 202 s on 8 vCPUs (AMD EPYC 9755).", "HSE06 single points in our DFT code, with a search for lower electronic states, 3 runs (96 atoms): 14 to 120 s each on one H100.", "r²SCAN+rVV10 single points in our DFT code, with a search for lower electronic states, 3 runs (96 atoms): 235 to 328 s each on 8 vCPUs (AMD EPYC 9755)."]}